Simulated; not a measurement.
{"formula": "Li3Co(CO3)(PO4)", "space_group": "P2_1/m", "property": "magnetic ground state among collinear orders", "method": {"name": "r²SCAN+U (U = 2.3 eV on Co)", "program": "dft", "known_error": "On oxides and halides with a U in our tests, it told rightly whether a magnet has a net moment or is an antiferromagnet in 158 of 184, missed measured ordered moments by 0.3 μB on average, and gave an order to 10 of 11 that really have none. Its competing phases and elements may have used any of our builds. Put on one zero, their energies agreed within 0.13 meV per atom in nine of ten, but about one magnetic run in fifty ended in another state."}, "notes": ["The moments are spins alone, and a site's is that within a sphere whose radius is about 0.4 of its atom's shortest bond.", "In our tests on oxides, the gap in r²SCAN with a U missed measured ones by 0.5 eV on average, and was about as often too wide as too narrow."], "caution": "Some of these results are doubtful; see the notes after them.", "values": {"magnetic_order": "antiferromagnetic", "kind_of_order_is_decided_in_this_method": true, "net_moment_μB_per_formula_unit": 0.0, "site_moments_μB": {"Co": [2.59, -2.59]}, "list_of_orders": [{"order": "the ground state's order (spins opposed in 1/3 of the Co–Co pairs at 4.91 Å and half at 6.55 Å)", "energy_meV_per_magnetic_atom": -2.7}, {"order": "spins opposed in 2/3 of the Co–Co pairs at 4.91 Å and half at 6.55 Å", "energy_meV_per_magnetic_atom": -2.5}, {"order": "spins opposed in none of the Co–Co pairs at 4.91 Å and all at 6.55 Å", "energy_meV_per_magnetic_atom": 0.0}, {"order": "parallel spins", "energy_meV_per_magnetic_atom": 0}]}, "structure": {"cell": {"a": 4.926, "b": 6.35, "c": 8.402, "beta": 96.49}, "sites": [["Li", "2e", 0.2004, 0.25, 0.1036], ["Li", "4f", 0.2669, 0.5153, 0.7269], ["Co", "2e", 0.784, 0.25, 0.6688], ["C", "2e", 0.6706, 0.25, 0.9599], ["P", "2e", 0.2649, 0.25, 0.4095], ["O", "2e", 0.1614, 0.25, 0.5734], ["O", "2e", 0.4872, 0.25, 0.8361], ["O", "2e", 0.5817, 0.25, 0.4322], ["O", "2e", 0.5996, 0.25, 0.1023], ["O", "2e", 0.9207, 0.25, 0.933], ["O", "4f", 0.1585, 0.062, 0.3031]], "relaxed_in": "r²SCAN+U (U = 2.3 eV on Co)", "starting_structure": "a calculated one from the Materials Project"}, "ground_state": {"method": "r²SCAN+U", "program": "dft", "energy_above_hull_meV_per_atom": 52}, "notes_on_the_results": {"notes": ["By their coarse meshes of k-points, the list's energies can be several meV off.", "Spins are opposed in 1/3 of the Co–Co pairs at 4.91 Å and in all at 6.35 Å.", "This is the lowest state found from 11 collinear starts. The list's distances and energies, per Co, are from rougher runs with fewer k-points, on the structure relaxed from parallel spins. With the two compared states relaxed and with the full k-points, this state lies 3.4 meV per Co below parallel spins. The list leaves out further states, from +0.2 up.", "The electrons with a U may settle in several states, and this is the lowest that a search found in this cell."]}}